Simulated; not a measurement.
{"formula": "BaZrI6", "space_group": "C2/m", "property": "relaxed structure and formation energy", "method": {"name": "r²SCAN+rVV10", "program": "our DFT code", "known_error": "On layered crystals in our tests, it missed measured formation enthalpies by 0.08 eV per atom and volumes by 1.9% on average. Its competing phases and elements may have used any of our builds. Put on one zero, their energies agreed within 0.13 meV per atom in nine of ten, but about one magnetic run in fifty ended in another state."}, "notes": ["A learned potential took the relaxation's first steps, and DFT finished it. No distortion of lower symmetry was looked for, except any that an order of spins or orbitals brings, so the crystal may be unstable against one.", "The values with spin–orbit coupling rest on a further run, with no atom moved. All the others leave it out. In our tests on six compounds, our DFT code and VASP differed by 0.01 eV per atom on average in the coupling's effect on the formation energy.", "The hull is built from a list of measured and predicted phases of these elements, in the same method. Most of those were relaxed by a learned potential and then loosely by DFT, which in a few left the potential's cell as it was.", "In our tests the cohesive energies of 22 transition metals missed by 0.4 eV per atom on average, and a compound carries its elements' errors in proportion.", "A label such as I1 counts that element's sites, in the structure's order.", "The formation energy is relative to bcc Ba, ω-Zr (lower in r²SCAN+rVV10 than its usual form) and solid I₂.", "Our list of phases has no other structure of this formula, so none was compared.", "The gap of a halide in r²SCAN+rVV10 is typically 25 to 35% too narrow, by our tests.", "With spin–orbit coupling a gap in r²SCAN+rVV10 is usually too narrow, so it needn't be nearer the real one than the gap without."], "structure": {"cell": {"a": 8.066, "b": 12.283, "c": 7.471, "beta": 106.04}, "sites": [["Ba", "2a", 0, 0, 0], ["Zr", "2d", 0, 0.5, 0.5], ["I", "4i", 0.2422, 0, 0.6925], ["I", "8j", 0.1828, 0.331, 0.742]], "relaxed_in": "r²SCAN+rVV10", "before_relaxation": {"source": "a calculated one from the Alexandria database", "space_group": "C2/m", "cell": {"a": 8.056, "b": 13.597, "c": 7.777, "beta": 106.23}, "sites": [["Ba", "2a", 0, 0, 0], ["Zr", "2d", 0, 0.5, 0.5], ["I", "4i", 0.253, 0, 0.7035], ["I", "8j", 0.1944, 0.3465, 0.7273]]}}, "values": {"formation_energy_eV_per_atom": -1.377, "energy_above_hull_meV_per_atom": 72, "cohesive_energy_eV_per_atom": 3.49, "band_gap_eV": 1.92, "gap_is_direct": false, "least_direct_gap_eV": 2.05, "density_g_per_cm3": 4.62, "volume_Å3_per_atom": 44.46, "magnetic_order": "none", "formation_energy_with_spin_orbit_eV_per_atom": -1.36, "band_gap_with_spin_orbit_eV": 1.65, "least_direct_gap_with_spin_orbit_eV": 1.78, "dimensions_of_bonding": 2, "is_polar": false, "nearest_neighbours_Å": {"Zr–I": 2.84, "Ba–I": 3.4}, "neighbours": {"Ba": "6 I (2 at 3.40 and 4 at 3.44 Å) [BaI₆ octahedron, angles 74 to 106°]", "Zr": "6 I (2 at 2.84 and 4 at 2.88 Å) [ZrI₆ octahedron]", "I1": "1 Zr at 2.84 Å and 1 Ba at 3.40 Å", "I2": "1 Zr at 2.88 Å and 1 Ba at 3.44 Å"}, "lowest_mixture_of_other_formulas": [{"formula": "ZrI4", "space_group": "P2/c", "share_of_atoms": 0.625, "formation_energy_eV_per_atom": -1.061, "structure_is_from": "the Materials Project"}, {"formula": "BaI2", "space_group": "Pnma", "share_of_atoms": 0.375, "formation_energy_eV_per_atom": -2.096, "structure_is_from": "the Materials Project"}], "energy_above_that_mixture_meV_per_atom": 72}, "notes_on_the_results": {"notes": ["Through its 6 I, Ba shares edges with 2 Zr, and corners with 2 Zr. Through its 6 I, Zr shares edges with 2 Ba, and corners with 2 Ba.", "The strongest bonds, judged by their lengths, form layers, and the shortest contact between those is I–I at 4.12 Å.", "No moments survive from a start with parallel spins.", "The band gap is indirect, from Γ to the zone-boundary point k = (0, 1, 0). The least direct gap lies at Γ. Here k is in the reciprocal axes of the conventional cell."]}, "run_times": {"relaxation_and_ground_state": ["The learned potential PET-MAD, first guess at the structure, which DFT may not use (8 atoms): 11 s on 4 vCPUs (AMD EPYC).", "Our DFT code, r²SCAN+rVV10 single point, 2 runs (8 atoms, 3×3×3 k-mesh): 10 s and 22 s (spin-polarised) on 4 vCPUs (Intel Xeon).", "Our DFT code, r²SCAN+rVV10 relaxation (8 atoms, 3×3×3 k-mesh, 6 steps): 39 s on 4 vCPUs (Intel Xeon).", "Our DFT code, r²SCAN+rVV10 relaxation (8 atoms, 5×5×5 k-mesh, 4 steps): 13 s on 16 vCPUs (Intel Xeon).", "Our DFT code, r²SCAN+rVV10 single point with band energies (8 atoms, 3×3×3 k-mesh, bands at 77 k-points): 9 s on 16 vCPUs (Intel Xeon).", "Our DFT code, r²SCAN+rVV10 single point with band energies (8 atoms, 3×3×3 k-mesh, bands at 36 k-points): 19 s on 4 vCPUs (Intel Xeon).", "Our DFT code, r²SCAN+rVV10+SOC single point with band energies, 2 runs (8 atoms, 3×3×3 k-mesh): 11 s (with a search for the band edges over many further k-points) and 14 s (bands at 11 k-points) on 16 vCPUs (Intel Xeon).", "Together these used 19 vCPU-minutes."]}}